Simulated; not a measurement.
{"formula": "RbTlGeO3", "space_group": "P-1", "property": "spin–orbit splittings at the band edges", "method": {"name": "r²SCAN with spin–orbit coupling", "program": "dft", "known_error": "In our tests on 11 semiconductors with no atom heavier than tellurium, r²SCAN's split-off energies were typically 5% under the measured ones (in Carrier and Wei, arXiv:cond-mat/0403409), while its gaps are usually too narrow, and its spin splittings have had only one test against measurement (Sakano et al., arXiv:1205.3005)."}, "notes": ["The bands, and so the gap, were made self-consistent with spin–orbit coupling, with no atom moved.", "The crystal has an inversion, which with time reversal keeps every level twofold, so no band's spins are split.", "Coordinates of k are in the reciprocal axes of the conventional cell.", "The remaining notes are on the crystal's structure and ground state.", "The gap in r²SCAN is typically 20 to 30% too narrow, by our tests."], "caution": "The crystal's structure or ground state is in some doubt; see the notes after the results.", "values": {"r²SCAN_gap_without_the_coupling_eV": 3.18, "r²SCAN_gap_with_the_coupling_eV": 3.09, "valence_top_at": "near k = (0.52, 0.48, 0.29)", "conduction_bottom_at": "zone-boundary point k = (0, 0.5, 0)", "valence_spin_splitting_meV": 0, "valence_spin_splitting_coefficient_α_eV_Å": 0, "conduction_spin_splitting_meV": 0, "conduction_spin_splitting_coefficient_α_eV_Å": 0}, "structure": {"cell": {"a": 6.249, "b": 6.696, "c": 7.623, "alpha": 58.93, "beta": 86.06, "gamma": 66.01}, "sites": [["Rb", "2i", 0.2704, 0.2295, 0.2714], ["Tl", "2i", 0.3767, 0.4003, 0.7451], ["Ge", "2i", 0.01, 0.1069, 0.7981], ["O", "2i", 0.0474, 0.7877, 1.016], ["O", "2i", 0.2495, 0.7549, 0.3729], ["O", "2i", 0.2559, 0.1254, 0.6889]], "relaxed_in": "r²SCAN", "starting_structure": "a calculated one from the Open Quantum Materials Database"}, "ground_state": {"method": "r²SCAN", "program": "dft", "energy_above_hull_meV_per_atom": 27, "magnetic_order": "none"}, "notes_on_the_results": {"notes": ["Without the coupling, neither edge is a threefold level that lies clear of the other bands, so no split-off energy is given.", "The remaining notes are on the crystal's structure and ground state.", "The crystal's relaxation moved far from the starting structure."]}, "run_times": {"this_property": ["r²SCAN+SOC single point with band energies (12 atoms, 48 k-points, with a search for the band edges over many further k-points): 7 s on 16 vCPUs (AMD EPYC)."]}}